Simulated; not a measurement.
{"material": "amorphous Si₀.₉Al₀.₁N₁.₃ on 4H-SiC", "family": "amorphous insulators on GaN and silicon carbide", "design": {"channel": "4H-SiC", "host": "Si", "guest": "Al", "share": 0.1, "nitrogen": 1}, "what": "one cell of amorphous Si₀.₉Al₀.₁N₁.₃", "formula": "Al6N74Si51", "method": "Quenched from the melt with the learned potential PET-MAD, which also gave the vibrations, and relaxed with its cell in r²SCAN (our DFT code). The gap with vibrations is from one snapshot, so its difference from the gap at rest is noisy. A gap is at Γ. It passes over one filled level for every 20 anions, and up to as many empty ones that are spread over fewer than ten atoms. The optical permittivity is from r²SCAN in VASP.", "check_against_measurements": {"summary": "Barriers for holes were compared with 18 photoemission values from three groups, mostly of simple oxides on GaN. A change of insulator within one group's values was 0.63 eV off, against 1.03 eV for predicting no change, but among the metal oxides alone it was hardly better than predicting no change. Barriers for electrons failed the same check (1.6 eV off, no better than no change), and oxynitrides, the interface's own dipole and the other properties are unchecked.", "properties": {"barrier for holes": {"bar": "missed, with an error in a change of 0.63 eV, where 0.5 was allowed and predicting no change gives 1.03", "least_change_taken_as_resolved": "0.65 eV"}}, "failed": {"barrier for electrons": "an error in a change of 1.63 eV, against a bar of 0.50 and 1.60 for predicting no change"}}, "known_limit": "Against 12 measured cases on GaN and SiC, ten of this method's conduction edges were within about 0.8 eV, as often high as low. MgO's was about 3 eV too low, and that of an oxide of Al and Ti 1.5 eV too high. So a change in the barrier for electrons between insulators was no better than predicting none.", "caveats": ["By our own rule, a cell is partly crystallised if its cations' strongest Bragg peak is over half a perfect crystal's. Glassy ones have 0.15 to 0.4 of it, and some lie between.", "The hybrid's gaps of these glasses can miss those of real films by about 2 eV either way. Silica's is 9.9 eV against a measured 8.9 (Afanas'ev and Stesmans, 2000), and MgO's barriers on GaN are 2.3 eV for holes and 0.1 for electrons, against a measured 1.2 and 2.8 (Supardan and colleagues, 2019)."], "quench_ps": 13.8, "partly_crystallised": false, "density_g_cm3": 2.853, "optical_permittivity_zz": 3.869, "gap_ev": {"r2scan": 3.452, "hse06": 4.349, "dielectric_dependent_pbe0": 5.179, "dielectric_dependent_pbe0_with_vibrations": 4.735}, "cations": {"Al": {"anions_around": 4.333, "median_bond_angstrom": 1.931}, "Si": {"anions_around": 3.98, "median_bond_angstrom": 1.739}}, "largest_force_left_ev_angstrom": 0.021, "structure_from_learned_potential": {"lattice_angstrom": [[11.519, 0.0, 0.0], [0.0, 11.519, 0.0], [0.0, 0.0, 11.519]], "sites_fractional": [["N", 0.9651, 0.745, 0.0245], ["N", 0.5439, 0.0046, 0.2964], ["N", 0.5367, 0.0453, 0.0424], ["Si", 0.1729, 0.5594, 0.2217], ["Si", 0.2348, 0.9729, 0.494], ["Si", 0.1405, 0.9156, 0.7347], ["N", 0.1495, 0.4247, 0.6654], ["N", 0.3472, 0.0724, 0.4886], ["Si", 0.4411, 0.0937, 0.374], ["N", 0.3744, 0.3673, 0.0297], ["Al", 0.9085, 0.7703, 0.6691], ["Si", 0.5404, 0.6094, 0.4092], ["N", 0.2294, 0.4114, 0.2519], ["Al", 0.6557, 0.436, 0.2735], ["Si", 0.8117, 0.9021, 0.4265], ["N", 0.0418, 0.6201, 0.8628], ["Si", 0.8809, 0.3104, 0.6996], ["Si", 0.184, 0.7303, 0.4313], ["N", 0.0294, 0.5549, 0.2533], ["Si", 0.7343, 0.5144, 0.0349], ["Si", 0.0608, 0.0688, 0.0661], ["Si", 0.4928, 0.4012, 0.1], ["N", 0.6144, 0.5936, 0.5442], ["Si", 0.846, 0.0171, 0.2029], ["N", 0.7886, 0.4506, 0.1684], ["N", 0.6003, 0.8363, 0.647], ["Si", 0.8767, 0.142, 0.9233], ["N", 0.7295, 0.0176, 0.4709], ["N", 0.2089, 0.3643, 0.9014], ["N", 0.8558, 0.6086, 0.4173], ["N", 0.3846, 0.3222, 0.4562], ["N", 0.7852, 0.9136, 0.1063], ["N", 0.1645, 0.2124, 0.0989], ["N", 0.5726, 0.3384, 0.6222], ["N", 0.4734, 0.7407, 0.3715], ["Si", 0.4742, 0.0989, 0.9137], ["N", 0.1815, 0.6101, 0.077], ["Si", 0.3282, 0.8903, 0.847], ["Si", 0.7536, 0.6788, 0.3315], ["Si", 0.423, 0.8161, 0.0986], ["N", 0.8326, 0.713, 0.8092], ["N", 0.9575, 0.1015, 0.1618], ["Al", 0.5709, 0.8468, 0.2998], ["Si", 0.6652, 0.4466, 0.5669], ["N", 0.3391, 0.1624, 0.9245], ["N", 0.9918, 0.4717, 0.0459], ["N", 0.1737, 0.9825, 0.3592], ["N", 0.743, 0.0732, 0.9349], ["N", 0.5005, 0.3661, 0.2368], ["Si", 0.9087, 0.3877, 0.9493], ["N", 0.6482, 0.8573, 0.8976], ["Si", 0.8795, 0.2238, 0.1652], ["N", 0.402, 0.6642, 0.1386], ["N", 0.9833, 0.3215, 0.2333], ["Si", 0.0955, 0.5494, 0.6054], ["Si", 0.6928, 0.1357, 0.8074], ["N", 0.8729, 0.2631, 0.0185], ["N", 0.6449, 0.3976, 0.427], ["Si", 0.3762, 0.3973, 0.3262], ["N", 0.8176, 0.211, 0.7864], ["N", 0.9098, 0.9444, 0.3189], ["Si", 0.317, 0.2147, 0.5395], ["N", 0.4401, 0.4248, 0.7922], ["N", 0.2349, 0.662, 0.3083], ["Si", 0.4844, 0.2929, 0.7346], ["N", 0.9716, 0.3802, 0.809], ["N", 0.0527, 0.7757, 0.3695], ["N", 0.1242, 0.9609, 0.1542], ["Si", 0.5676, 0.6926, 0.6509], ["Si", 0.0826, 0.3439, 0.5495], ["N", 0.4544, 0.9723, 0.8255], ["N", 0.7652, 0.1456, 0.2344], ["Si", 0.2962, 0.7343, 0.6226], ["Si", 0.1189, 0.3452, 0.7865], ["N", 0.5953, 0.6394, 0.7946], ["Si", 0.5379, 0.3064, 0.4784], ["N", 0.223, 0.9976, 0.83], ["Si", 0.6983, 0.7172, 0.8792], ["Si", 0.4623, 0.0294, 0.1722], ["N", 0.1703, 0.2284, 0.5171], ["Si", 0.3069, 0.6617, 0.0141], ["Si", 0.128, 0.31, 0.2013], ["Si", 0.0552, 0.9161, 0.2976], ["N", 0.9597, 0.6109, 0.6418], ["N", 0.0291, 0.4664, 0.4901], ["N", 0.7079, 0.8099, 0.3708], ["N", 0.1324, 0.0051, 0.6068], ["Si", 0.2496, 0.0024, 0.2301], ["N", 0.8, 0.4784, 0.909], ["N", 0.3508, 0.5821, 0.9005], ["N", 0.8076, 0.432, 0.6189], ["Al", 0.9034, 0.5559, 0.7966], ["Si", 0.2672, 0.1359, 0.7932], ["N", 0.3599, 0.918, 0.1784], ["Si", 0.9718, 0.7539, 0.8738], ["Si", 0.8977, 0.5253, 0.5322], ["N", 0.3616, 0.2114, 0.6866], ["N", 0.002, 0.0696, 0.9349], ["N", 0.2566, 0.8144, 0.7379], ["Si", 0.8355, 0.7677, 0.0962], ["N", 0.974, 0.2486, 0.6002], ["Si", 0.7096, 0.9427, 0.5976], ["N", 0.6363, 0.5982, 0.2867], ["N", 0.5575, 0.1999, 0.8346], ["N", 0.418, 0.5339, 0.3644], ["N", 0.6683, 0.0252, 0.7136], ["N", 0.3457, 0.8021, 0.9704], ["N", 0.3565, 0.1178, 0.2453], ["N", 0.1904, 0.6469, 0.5573], ["N", 0.565, 0.8176, 0.1348], ["Si", 0.9621, 0.6664, 0.3209], ["Al", 0.6689, 0.1033, 0.3557], ["Al", 0.5814, 0.6552, 0.1276], ["N", 0.5868, 0.4995, 0.0546], ["Si", 0.0893, 0.1494, 0.6229], ["N", 0.1368, 0.1992, 0.7562], ["N", 0.55, 0.1779, 0.4212], ["Si", 0.9377, 0.4572, 0.1846], ["N", 0.8347, 0.8588, 0.5679], ["N", 0.2745, 0.8291, 0.5009], ["N", 0.0138, 0.848, 0.7674], ["N", 0.7263, 0.6719, 0.0291], ["N", 0.8558, 0.7055, 0.2264], ["Si", 0.4549, 0.5781, 0.7905], ["Si", 0.2664, 0.264, 0.0024], ["N", 0.4197, 0.6604, 0.6659], ["Si", 0.584, 0.917, 0.7739], ["Si", 0.6756, 0.9608, 0.0086], ["Si", 0.3794, 0.6595, 0.2924], ["Si", 0.3387, 0.4358, 0.8994], ["Si", 0.0469, 0.607, 0.0079]]}, "structure_after_r2scan": {"lattice_angstrom": [[11.534, -0.177, -0.043], [-0.177, 11.581, 0.312], [-0.043, 0.312, 11.474]], "sites_fractional": [["N", 0.9697, 0.741, 0.023], ["N", 0.54, 0.004, 0.3001], ["N", 0.5322, 0.0409, 0.0424], ["Si", 0.172, 0.5577, 0.2251], ["Si", 0.2322, 0.9772, 0.4913], ["Si", 0.1429, 0.9165, 0.7305], ["N", 0.1499, 0.4255, 0.6683], ["N", 0.3439, 0.0792, 0.4863], ["Si", 0.4401, 0.0974, 0.3714], ["N", 0.378, 0.3593, 0.0296], ["Al", 0.9107, 0.7697, 0.6683], ["Si", 0.5411, 0.6099, 0.4084], ["N", 0.2278, 0.411, 0.2532], ["Al", 0.6554, 0.4444, 0.2735], ["Si", 0.8103, 0.9021, 0.4289], ["N", 0.0446, 0.6222, 0.8635], ["Si", 0.8802, 0.3118, 0.7017], ["Si", 0.1878, 0.7318, 0.4284], ["N", 0.0272, 0.553, 0.2532], ["Si", 0.7359, 0.5181, 0.0359], ["Si", 0.0587, 0.0712, 0.0672], ["Si", 0.4923, 0.4047, 0.1006], ["N", 0.6132, 0.5951, 0.5457], ["Si", 0.846, 0.0093, 0.202], ["N", 0.7879, 0.4543, 0.1715], ["N", 0.5998, 0.8407, 0.6467], ["Si", 0.8684, 0.1399, 0.927], ["N", 0.7315, 0.0167, 0.468], ["N", 0.2094, 0.3571, 0.9031], ["N", 0.8547, 0.6101, 0.4187], ["N", 0.3887, 0.319, 0.4545], ["N", 0.7901, 0.9086, 0.1041], ["N", 0.1627, 0.2101, 0.1045], ["N", 0.5704, 0.3366, 0.6209], ["N", 0.4742, 0.74, 0.3687], ["Si", 0.4717, 0.0968, 0.9136], ["N", 0.1851, 0.6076, 0.0779], ["Si", 0.3282, 0.8912, 0.8431], ["Si", 0.7556, 0.6835, 0.3307], ["Si", 0.4221, 0.8196, 0.0948], ["N", 0.8349, 0.7132, 0.8096], ["N", 0.96, 0.0983, 0.1659], ["Al", 0.5727, 0.8494, 0.2997], ["Si", 0.6638, 0.448, 0.5673], ["N", 0.3361, 0.1561, 0.9283], ["N", 0.9954, 0.466, 0.0489], ["N", 0.1714, 0.9852, 0.3556], ["N", 0.7349, 0.0657, 0.9365], ["N", 0.4987, 0.3739, 0.24], ["Si", 0.9084, 0.3853, 0.9528], ["N", 0.6445, 0.8529, 0.895], ["Si", 0.8811, 0.2162, 0.1673], ["N", 0.4075, 0.6662, 0.1382], ["N", 0.9807, 0.3154, 0.2361], ["Si", 0.0958, 0.5518, 0.6094], ["Si", 0.6879, 0.1343, 0.8073], ["N", 0.8685, 0.2587, 0.0211], ["N", 0.6462, 0.4035, 0.4281], ["Si", 0.3758, 0.4, 0.3263], ["N", 0.813, 0.2123, 0.7898], ["N", 0.9109, 0.9388, 0.3219], ["Si", 0.3147, 0.2158, 0.5398], ["N", 0.4386, 0.4247, 0.7909], ["N", 0.2355, 0.6607, 0.3087], ["Si", 0.4811, 0.2939, 0.7347], ["N", 0.9709, 0.3794, 0.8123], ["N", 0.0566, 0.7717, 0.3657], ["N", 0.1221, 0.9585, 0.1518], ["Si", 0.5695, 0.6955, 0.6486], ["Si", 0.0833, 0.3501, 0.5515], ["N", 0.4545, 0.9747, 0.8235], ["N", 0.7652, 0.1338, 0.23], ["Si", 0.2983, 0.7393, 0.6219], ["Si", 0.1162, 0.3404, 0.7897], ["N", 0.5984, 0.6381, 0.7935], ["Si", 0.5409, 0.3043, 0.4763], ["N", 0.2228, 0.9943, 0.8281], ["Si", 0.7, 0.7191, 0.8759], ["Si", 0.4603, 0.0269, 0.1726], ["N", 0.1684, 0.2372, 0.5178], ["Si", 0.3115, 0.6576, 0.0128], ["Si", 0.1259, 0.3075, 0.2017], ["Si", 0.054, 0.9144, 0.2963], ["N", 0.9603, 0.6119, 0.6435], ["N", 0.0283, 0.4746, 0.4939], ["N", 0.7092, 0.8104, 0.369], ["N", 0.1328, 0.0106, 0.6035], ["Si", 0.2488, 0.9981, 0.2259], ["N", 0.8038, 0.4806, 0.914], ["N", 0.3557, 0.5777, 0.9032], ["N", 0.8062, 0.4307, 0.6199], ["Al", 0.9058, 0.5576, 0.7997], ["Si", 0.2638, 0.1361, 0.7956], ["N", 0.3571, 0.9128, 0.1771], ["Si", 0.9748, 0.7527, 0.8728], ["Si", 0.8976, 0.5276, 0.5357], ["N", 0.3582, 0.2115, 0.6876], ["N", 0.9956, 0.0745, 0.9374], ["N", 0.2588, 0.8184, 0.7331], ["Si", 0.8424, 0.7685, 0.0928], ["N", 0.9731, 0.2529, 0.6038], ["Si", 0.7115, 0.9463, 0.5997], ["N", 0.6365, 0.6046, 0.2848], ["N", 0.5556, 0.1991, 0.8327], ["N", 0.4177, 0.534, 0.3656], ["N", 0.6678, 0.0295, 0.7095], ["N", 0.3465, 0.7999, 0.9668], ["N", 0.358, 0.1128, 0.2384], ["N", 0.1938, 0.6494, 0.5596], ["N", 0.5687, 0.8276, 0.1267], ["Si", 0.9639, 0.6625, 0.3194], ["Al", 0.6674, 0.1019, 0.3525], ["Al", 0.5852, 0.6612, 0.1253], ["N", 0.5876, 0.5056, 0.054], ["Si", 0.0872, 0.1526, 0.6236], ["N", 0.1339, 0.197, 0.7585], ["N", 0.5536, 0.1812, 0.4134], ["Si", 0.9371, 0.4525, 0.187], ["N", 0.8321, 0.8604, 0.5721], ["N", 0.2755, 0.835, 0.4968], ["N", 0.0161, 0.8486, 0.7635], ["N", 0.729, 0.6752, 0.0283], ["N", 0.8589, 0.708, 0.2265], ["Si", 0.4571, 0.5775, 0.7906], ["Si", 0.2686, 0.2562, 0.0061], ["N", 0.4211, 0.6656, 0.6665], ["Si", 0.5812, 0.919, 0.7721], ["Si", 0.6652, 0.9465, 0.0161], ["Si", 0.3792, 0.6596, 0.2921], ["Si", 0.3385, 0.4318, 0.8991], ["Si", 0.0502, 0.6045, 0.0094]]}, "run_times": ["r²SCAN and HSE06 on the channel's crystal in our DFT code (8 atoms): 8 s on 16 vCPUs (Intel Xeon).", "melt, quench and vibrations of the glass with PET-MAD, 6 runs (131 atoms): 1,105 to 1,220 s each on 4 vCPUs (Intel Xeon).", "r²SCAN relaxation of the glass in our DFT code, 6 runs (131 atoms): 86 to 969 s each on 16 vCPUs (AMD EPYC, Intel Xeon).", "levels of the glass in our DFT code, once with HSE06 and twice with dielectric-dependent PBE0, 6 runs (131 atoms): 149 to 343 s each on 16 vCPUs (AMD EPYC, Intel Xeon).", "melt and quench of the insulator on the channel with PET-MAD, 10 runs (307 atoms): 644 to 2,231 s each on 16 vCPUs (AMD EPYC, Intel Xeon).", "r²SCAN relaxation of the stack in our DFT code, 10 runs (403 atoms): 124 to 511 s each on 16 vCPUs (AMD EPYC, Intel Xeon)."]}